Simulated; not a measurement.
{"title": "Br₂ breaking its Br–Br bond, on bare Ge(111), with adatoms and rest atoms (2×2)", "sort": "an etchant's dissociation", "process": "chemical etching, by neutral molecules or atoms in a vacuum, with no ions, light or solvent", "equation": "the surface + Br₂(g) → 2 Br (each on 1 Ge)", "notation": "A star marks an atom that is bound to the rest of the solid, a dot a dangling bond, and (g) one molecule or atom in the gas.", "surface": "bare Ge(111), with adatoms and rest atoms (2×2).", "molecules": ["Br₂, bromine"], "series": [{"series": "A molecule breaks one of its bonds on a bare surface (the surface: bare Ge(111), with adatoms and rest atoms (2×2))", "what_changes": "the etchant", "here": "Br₂"}, {"series": "A molecule breaks one of its bonds on a bare surface (the etchant: Br₂)", "what_changes": "the surface and its site", "here": "bare Ge(111), with adatoms and rest atoms (2×2)"}], "method": {"slab": "The slab was cut from the bulk crystal, with 3 bilayers, adatoms on T4 sites and an H-capped back. The lowest bilayer and its H are held. For this record DFT relaxed all but the 36 held atoms of the slab's 87 (Ge₇₅H₁₂), in a periodic cell of 13.86 by 13.86 Å at 120° (1.66 nm²) that is 27.5 Å high. The cell's sides and the held atoms' places were set beforehand, with our DFT code, another plane-wave PAW code.", "dft": "Plane-wave PAW DFT in VASP 6.6.1, with a cutoff of 500 eV, a 2×2 mesh of k-points shifted from Γ by 0.5 and 0.5 of a step, Gaussian smearing of 0.01 eV and a dipole correction. Each gas is one molecule in a box, at the same cutoff. The PAW datasets are VASP's Br_GW, Ge_GW, Ge_d and H_GW, whose projectors are applied in real space on slabs. Of an element's two, the one with the d shell as valence is for its atoms in the bonds that the search named, those that leave, those bound to N, O or F before the step, and a gas's. Structures were converged on r²SCAN+rVV10's own forces, to 0.045 eV/Å unless a doubt says otherwise, by our optimiser, in which a learned potential only chooses the next point. Each energy is then a single point from a fresh start, with its total moment held at a whole number. Where a closed shell on a slab had orbitals that polarise easily, or a narrow gap, a start with opposed moments was tried too, and a triplet if that won, if the gap was narrow or, in r²SCAN+rVV10, if one atom had filled and empty levels close together. A molecule with a small gap was tried at other total moments. Other methods began from r²SCAN+rVV10's moments, and on a slab kept an open shell's total. The lowest state is given, and that search can miss a lower one. The values in HSE06-D3(BJ), rev-vdW-DF2 and RPBE are such single points on r²SCAN+rVV10's structures, and not those methods' own minima or saddles. RPBE has no dispersion term, so can put a state that dispersion binds, as it does a large adsorbed molecule, far too high. Short launches in RPBE start each run, seed its spins, and print the charges of r²SCAN+rVV10's orbitals, which they then hold still. Their energies and forces, of which VASP can warn, aren't used. HSE06's exact exchange is on VASP's coarser grid (PRECFOCK = Fast), which by an estimate puts about 1% of such cases off by 0.02 to 0.05 eV, or over 10% of a small value.", "search": "Paths were searched with the potential PET-MAD (PET-MAD-S 1.6, learned from r²SCAN without spin), with D3(BJ) added. From 4 choices of reacting atoms it relaxed 144 poses with the bonds half made, tried to climb from 21 of them to saddles, and drove the bonds from 10 other starts, and found 13 paths, repeats included. The choices were of these sorts: with only Br drawn to Ge; with Br drawn to Ge and Br to Ge. One of the lowest paths was then tried in DFT. A lower path, or another reaction altogether, may exist. Any barrier between the gas and the path's start wasn't searched for in DFT. Beside those counts, a second search from 40 new starts, with another learned potential, offered DFT no further path. The lowest product was also sought by a second search, from new starts.", "zero_point_terms": "They are harmonic, from the vibrations of 11 atoms at and around the reacting bonds, with all the others held. DFT's are from central differences of 0.03 Å, which soften the turning of an X–H, so that a free H₂'s or HF's reads up to about 200i cm⁻¹. "}, "known_errors": ["This sort of step hasn't been checked against measurements. Where 17 saddles from the same search were set against experiments, mostly for small molecules on silicon and metals, r²SCAN+rVV10's energy from the gas was off by 0.38 eV on average (70% of their mean size), and too low in 16. These checks, and any counts of repeated searches, are from calculations in our DFT code, another code. The quickest 26 of 28 steps that were searched afresh in both codes had the same sort of outcome, though in one a search found only a part of the path. Their r²SCAN+rVV10 barriers and other energies differed by a mean 0.018 eV (under 2%), and by at most 0.05 eV but for two reaction energies (0.13 and 0.28 eV), whose searches probably found different products. The other 2 weren't compared.", "In a random 44 steps with a whole barrier, a harder search from another seed moved that by a mean 0.04 eV (3%), and lowered no highest saddle by over 0.05 eV, but in two it found only a barrier 0.3 or 0.5 eV (5 or 48%) higher. Of eight with a partial or stray path, it lowered one by 1.05 eV (75% of those barriers' mean). Of 11 with no barrier, it gave a saddle in one. ", "Energies are electronic ones, extrapolated to no smearing, with no zero-point, thermal or entropy terms and no spin–orbit coupling. They hold for this slab and coverage, and the slab's size wasn't varied for this case."], "doubts": ["Some of these results are doubtful; see the notes after them."], "reacting_bonds": {"mechanism_searched": "One Br–Br bond parts. The halves were drawn towards open atoms of the surface, but are free to end anywhere, or to part further.", "site_and_mechanism": "with Br drawn to Ge and Br to Ge", "bonds_to_break": ["Br88–Br89"], "pairs_that_the_search_drew_together": ["Ge73–Br88", "Ge63–Br89"]}, "outcome": "No barrier was found along this path. DFT followed it downhill to the reacted state. It starts 0.34 eV below the reactants apart, with the gas's nearest atom 3.7 Å from one of the surface's. The gas can also stay whole, as the adsorbed complex, and the barrier from that is unknown.", "values": [{"quantity": "barrier from the path's start to its end", "definition": "No saddle was found, in r²SCAN+rVV10. The other methods didn't test that.", "eV": {"r²SCAN+rVV10": 0.0}}, {"quantity": "reaction energy", "definition": "The energy of the path's end less that of the reactants apart. It's negative where the step releases energy. The product is the minimum in which this path ends, and may not be the lowest.", "eV": {"r²SCAN+rVV10": -3.63, "HSE06-D3(BJ)": -3.74, "rev-vdW-DF2": -3.2, "RPBE": -2.8}, "agreement": "The slab's 3 methods with dispersion agree on the sign, and span 0.54 eV, or 15% of r²SCAN+rVV10's value. RPBE, without dispersion, has the same sign as r²SCAN+rVV10.", "zero_point_term_to_add_eV": {"r²SCAN+rVV10": 0.04}}], "notes": ["A separate search over sites and conformers found no product of this equation alone that lies more than 0.05 eV below this path's.", "HSE06-D3(BJ) gave no energy for the adsorbed complex. Its calculation crashed, or ran out of time or memory."], "states": {"about": "All of these are r²SCAN+rVV10's, unless a key names another method. An atom's number is its place in the cell, and a bonded neighbour is any atom within about 1.3 times the sum of the covalent radii, which at a saddle can be a mere contact. Energies count from the surface before the step, with any arriving gas far away. A slab's gap and edges are those of the whole thin slab at its k-points, surface states and underside included, so they aren't the material's own. Those points omit Γ, so they can overstate even the slab's gap, and serve only to compare states. Where a molecule has no bound empty level, its LUMO is a state of its box. The dipole is the whole cell's, and is positive where its positive end is on top. Bader's charges are left out where their basins were doubtful, and on a slab with covalent bonds between like atoms, where their signs can mislead. Hirshfeld's are on another scale, and are usually several times smaller. ", "in_order": [{"state": "the surface before the step", "is": "a minimum", "bonded_neighbours_Å": {"Ge63": "Ge59 2.48, Ge51 2.48, Ge50 2.48", "Ge73": "Ge49 2.59, Ge61 2.63, Ge71 2.63, Ge62 2.64"}, "hirshfeld_charges_e": {"Ge63": -0.06, "Ge73": 0.07}, "gap_eV": {"r²SCAN+rVV10": 0.59, "HSE06-D3(BJ)": 0.86}, "band_edges_from_the_vacuum_eV": {"r²SCAN+rVV10": {"highest_filled": -4.79, "lowest_empty": -4.2}, "HSE06-D3(BJ)": {"highest_filled": -4.87, "lowest_empty": -4.01}}, "dipole_e_Å": -0.23}, {"state": "the arriving gas", "is": "a molecule of Br₂", "lengths_Å": {"Br88–Br89": 2.29}, "bonded_neighbours_Å": {"Br88": "Br89 2.29", "Br89": "Br88 2.29"}, "hirshfeld_charges_e": {"Br88": 0.0, "Br89": 0.0}, "homo_lumo_gap_eV": {"r²SCAN+rVV10": 2.64, "HSE06-D3(BJ)": 3.7}}, {"state": "the adsorbed complex", "is": "a minimum off the path, the lowest that was found with the gas whole, which may lie at another site", "energy_eV": -1.32, "lengths_Å": {"Br88–Br89": 2.77, "Br88–Ge63": 2.39, "Br88–Ge50": 3.94}, "bonded_neighbours_Å": {"Ge50": "Ge63 2.43, Ge66 2.49, Ge38 2.49, Ge62 2.49", "Ge63": "Br88 2.39, Ge59 2.43, Ge50 2.43, Ge51 2.43", "Br88": "Ge63 2.39, Br89 2.77", "Br89": "Br88 2.77"}, "hirshfeld_charges_e": {"Ge50": 0.01, "Ge63": 0.03, "Br88": -0.08, "Br89": -0.42}, "gap_eV": {"r²SCAN+rVV10": 0.17}, "dipole_e_Å": -1.78, "other_bonds_since_the_reactants": "Ge63–Br88 formed"}, {"state": "the path's start", "is": "no minimum, but the point from which DFT's free relaxation began, as the potential's search placed it", "energy_eV": -0.34, "lengths_Å": {"Br88–Br89": 2.33, "Ge73–Br88": 4.79, "Ge63–Br89": 3.75}}, {"state": "the path's end", "is": "a minimum", "energy_eV": -3.63, "lengths_Å": {"Br88–Br89": 4.79, "Ge73–Br88": 2.35, "Ge63–Br89": 2.35}, "bonded_neighbours_Å": {"Ge63": "Br89 2.35, Ge59 2.43, Ge51 2.43, Ge50 2.44", "Ge73": "Br88 2.35, Ge71 2.62, Ge62 2.62, Ge61 2.64, Ge49 2.86", "Br88": "Ge73 2.35", "Br89": "Ge63 2.35"}, "hirshfeld_charges_e": {"Ge63": 0.07, "Ge73": 0.11, "Br88": -0.16, "Br89": -0.12}, "gap_eV": {"r²SCAN+rVV10": 0.52, "HSE06-D3(BJ)": 0.79}, "dipole_e_Å": -0.63}]}, "structures": {"about": "Positions in Å of the reacting groups and the atoms that hold them, with the vacuum along +z. The minima and saddles are r²SCAN+rVV10's. The slab is periodic in its plane, so two bonded atoms may be printed a cell apart.", "the path's start": "Ge49 2.32 0.02 13.64; Ge50 2.16 4.01 14.28; Ge51 -1.07 5.87 14.28; Ge59 -1.07 2.14 14.27; Ge61 3.41 -1.90 14.79; Ge62 3.42 1.92 14.81; Ge63 0.00 3.99 15.53; Ge71 0.11 0.00 14.81; Ge73 2.31 0.01 16.25; Br88 0.88 1.14 20.67; Br89 0.36 2.73 19.04", "the path's end": "Ge49 2.31 0.02 13.59; Ge50 2.34 3.99 14.21; Ge51 -1.16 6.04 14.19; Ge59 -1.15 1.97 14.21; Ge61 3.37 -1.82 14.86; Ge62 3.40 1.82 14.88; Ge63 0.00 4.01 14.86; Ge71 0.21 -0.03 14.88; Ge73 2.32 0.01 16.44; Br88 2.27 0.08 18.79; Br89 0.00 3.99 17.21"}, "notes_on_the_results": {"doubts": ["The (2×2) pattern is a model of the real face's larger c(2×8) reconstruction."]}, "run_times": ["search for the step's paths with the learned potential PET-MAD and D3(BJ) (89 atoms): 1,155 s on 16 vCPUs (AMD EPYC).", "starts for a second search with the learned potential PET-MAD and D3(BJ) (89 atoms): 231 s on 8 vCPUs (AMD EPYC).", "searches for saddles and their ends with a learned potential, and not DFT (89 atoms): 29 s on one shared H100.", "r²SCAN+rVV10 relaxation in VASP, with the learned potential PET-MAD choosing the steps, 4 runs (87 to 89 atoms): 611 to 2,607 s each on 32 vCPUs (AMD EPYC, Intel Xeon).", "r²SCAN+rVV10 single point in VASP, after a rough start in RPBE, 6 runs (87 to 89 atoms): 1,807 to 9,379 s each on 32 vCPUs (AMD EPYC, Intel Xeon).", "r²SCAN+rVV10 relaxation of a molecule in VASP, with the learned potential PET-MAD choosing the steps (2 atoms): 223 s on 8 vCPUs (AMD EPYC).", "r²SCAN+rVV10 single point of a molecule in VASP, after a rough start in RPBE (2 atoms): 199 s on 8 vCPUs (AMD EPYC).", "r²SCAN+rVV10 search for saddles and their ends in VASP, with the learned potential PET-MAD choosing the steps (89 atoms): 3,675 s on 32 vCPUs (Intel Xeon).", "search for the lowest product with the learned potential PET-MAD and D3(BJ) (89 atoms): 212 s on 16 vCPUs (AMD EPYC).", "first guesses at the step's saddles with the learned potential PET-MAD and D3(BJ) (89 atoms): 217 s on 16 vCPUs (AMD EPYC).", "relaxations with a learned potential, and not DFT (89 atoms): 35 s on one shared H100.", "checks of the proposed structures with the learned potential PET-MAD and D3(BJ) (89 atoms): 12 s on 8 vCPUs (Intel Xeon).", "rev-vdW-DF2 single point of a molecule in VASP, after a rough start in RPBE (2 atoms): 129 s on 8 vCPUs (Intel Xeon).", "RPBE single point of a molecule in VASP, after a rough start in RPBE (2 atoms): 41 s on 8 vCPUs (AMD EPYC).", "HSE06-D3(BJ) single point of a molecule in VASP, after a rough start in RPBE (2 atoms): 54 s on 8 vCPUs (Intel Xeon).", "a single point in VASP, with no result as it ran out of memory: 512 s on 16 vCPUs (Intel Xeon).", "rev-vdW-DF2 single point in VASP, after a rough start in RPBE (87 atoms): 770 s on 32 vCPUs (AMD EPYC).", "RPBE single point in VASP, after a rough start in RPBE, 3 runs (87 to 89 atoms): 600 to 3,092 s each on 16 vCPUs (AMD EPYC, Intel Xeon).", "HSE06-D3(BJ) single point in VASP, after a rough start in RPBE, 2 runs (87 to 89 atoms): 1,058 to 1,548 s each on 32 vCPUs (AMD EPYC, Intel Xeon).", "rev-vdW-DF2 single point in VASP, after a rough start in RPBE, 2 runs (89 atoms): 1,527 to 6,213 s each on 16 vCPUs (AMD EPYC).", "a single point in VASP, with no result as it passed its time limit, 2 runs: 54,004 s each on 32 vCPUs (AMD EPYC).", "r²SCAN+rVV10 force constants by finite differences in VASP, 3 runs (87 to 89 atoms): 9,208 to 13,769 s each on 32 vCPUs (AMD EPYC, Intel Xeon).", "r²SCAN+rVV10 force constants by finite differences in VASP (2 atoms): 281 s on 8 vCPUs (AMD EPYC)."]}